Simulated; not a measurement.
{"formula": "Ag(BF4)F", "space_group": "C2/c", "property": "a calculation that gave no result", "of": {"calculation": "magnetocrystalline anisotropy", "settings": {"functional": "r2SCAN", "self-consistent": false}}, "method": {"name": "magnetocrystalline anisotropy, for the crystal as relaxed in r²SCAN", "program": "dft"}, "notes": ["The remaining notes are on the crystal's structure and ground state.", "r²SCAN can choose the wrong magnetic order, or give one to a crystal that really has none."], "caution": "The crystal's structure or ground state is in some doubt; see the notes after the results.", "structure": {"cell": {"a": 7.702, "b": 7.239, "c": 7.702, "beta": 118.8}, "sites": [["Ag", "4c", 0.25, 0.25, 0], ["B", "4e", 0, 0.1799, 0.25], ["F", "4e", 0, 0.6832, 0.25], ["F", "8f", 0.0992, 0.298, 0.1794], ["F", "8f", 0.1361, 0.0719, 0.4045]], "relaxed_in": "r²SCAN", "starting_structure": "a calculated one from the Alexandria database"}, "ground_state": {"method": "r²SCAN", "program": "dft", "energy_above_hull_meV_per_atom": 9, "magnetic_order": "antiferromagnetic"}, "notes_on_the_results": {"notes": ["The anisotropy is not settled, since second variation couldn't be solved, and self-consistent runs alone aren't made for an order of so low a symmetry. The finest k-mesh has 63 points, with a smearing of 0.05 eV.", "The remaining notes are on the crystal's structure and ground state.", "The crystal lies 9 meV per atom above another structure of this formula, a measured one (COD 1509211) in space group P4/n.", "Without a U, the gap in r²SCAN of a compound with moments on an open d shell can be several times too narrow."]}, "run_times": {"this_calculation": ["r²SCAN single point with force-theorem magnetic anisotropy, stopped by an error (14 atoms, 63 k-points, spin-polarised): 30 s on 16 vCPUs (AMD EPYC).", "r²SCAN single point (14 atoms, 63 k-points, spin-polarised): 22 s on 16 vCPUs (AMD EPYC).", "pymatgen, Ewald sums of magnetic dipoles: 1 s on 4 vCPUs (AMD EPYC).", "Together these used 14 vCPU-minutes."]}}